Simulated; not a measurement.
{"formula": "TlPaS3", "space_group": "R-3", "property": "electric field gradients and quadrupole couplings", "method": {"name": "r²SCAN+rVV10", "program": "dft", "known_error": "In our tests on 74 crystals, 83 quadrupole couplings of various elements lay typically 10% from the measured ones, and within 25% four times in five, though small ones can be far off."}, "notes": ["The gradients are for atoms at rest. Vzz is the tensor's principal value of largest size. A coupling is the size of eQVzz/h, for the isotope's tabulated quadrupole moment Q (Stone, IAEA, INDC(NDS)-0833, 2021). The gradients are calculated with harder PAW data than usual, which can change the gradients at elements other than Pa by about a tenth.", "Spin–orbit coupling is left out, which can move the gradients at and beside Tl and Pa. In our tests it moved some heavy elements' by next to nothing, and Bi's in Bi₂Se₃ by over half.", "The remaining notes are on the crystal's structure and ground state.", "Few compounds of Pa have been made, so a missing competing phase is likelier than usual.", "Without spin–orbit coupling, a narrow gap in r²SCAN+rVV10 of a compound of Sb, Te, Hg or Tl can be too wide as well as too narrow.", "With spin–orbit coupling a gap in r²SCAN+rVV10 is usually too narrow, so it needn't be nearer the real one than the gap without."], "caution": "Some of these results are doubtful; see the notes after them.", "structure": {"cell": {"a": 7.067, "c": 20.502}, "sites": [["Tl", "6c", 0, 0, 0.1357], ["Pa", "6c", 0, 0, 0.3367], ["S", "18f", 0.0064, 0.3999, 0.9262]], "relaxed_in": "r²SCAN+rVV10", "starting_structure": "a calculated one from the Open Quantum Materials Database"}, "values": {"sites": {"Tl": {"Vzz_1e21_V_per_m2": 1.81, "asymmetry": 0.0}, "Pa": {"Vzz_1e21_V_per_m2": -3.79, "asymmetry": 0.0, "Vzz_axis": "along c"}, "S": {"Vzz_1e21_V_per_m2": -1.45, "asymmetry": 0.99, "isotope": "33S", "quadrupole_coupling_size_MHz": 2.43, "highest_NQR_line_MHz": 1.4}}}, "ground_state": {"method": "r²SCAN+rVV10", "program": "dft", "energy_above_hull_meV_per_atom": 0, "magnetic_order": "none"}, "notes_on_the_results": {"notes": ["Where the asymmetry is near 1, Vzz's sign and axis say little."]}, "run_times": {"this_property": ["r²SCAN+rVV10 single point with electric field gradients (10 atoms, 162 k-points, 800 eV cutoff): 5.2 min on 4 vCPUs (Intel Xeon)."]}}